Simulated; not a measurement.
{"formula": "NdPS", "space_group": "Pnma", "property": "point defect", "of": {"defect": "Cl on S's site", "site": ["S", "4c", 0.4844, 0.25, 0.6894]}, "method": {"name": "DD-RSH-CAM supercell at one k-point, with the atoms held where r²SCAN left them after a search in PBEsol, and corrected for its size", "program": "VASP 6.6.1, with our DFT code for the band gap and the permittivities, and pydefect 0.10.1 for the correction", "known_error": "Seventeen donors' levels were 0.19 eV from measured ones on average, but the six deeper than 0.1 eV were 0.4 off and the worst 1.7."}, "notes": ["Charges from +1 to −1 were calculated, in a supercell of 96 atoms whose images lie 11.2 Å apart. There, at one mean-value k-point, away from Γ, VASP relaxed eleven defect structures with PBEsol, and then, with r²SCAN, the best at each charge that the defect held. A relaxation stops, often at its first step in the second functional, once it is predicted to gain under 4 meV more in the first or 8 meV in the second, and that gain is counted. One that runs out of steps may have up to 50 meV left. The size correction (after Kumagai and Oba) uses a static permittivity of 15.6 to 17.6 by axis. Of two sites it is on the one that is lowest at a charge of +1, by 0.09 eV in PBEsol. Its other charges were started only there, and on another site its levels may differ.", "VASP then ran DD-RSH-CAM on two of the defect's structures and on the perfect cell, with the atoms held. Those are the states that were stable in r²SCAN or might become so, and the hybrid hasn't tested any other charge. The valence-band top is the perfect cell's highest level, moved by r²SCAN's step from its k-point to the true top, and the gap of 0.8 eV is DD-RSH-CAM's by our DFT code. The 4f electrons of Nd are held in the core, so any band edge, level or trapping that they would bring is left out. DD-RSH-CAM's share of exact exchange falls from 100% at short range to 10% at long range, which is the inverse of the crystal's electronic permittivity, and is half way between at 0.4 Å.", "Only the nearest neighbours are listed, so longer bonds may be left out.", "A shallow level's depth isn't the hybrid's own, since the model takes its mass and permittivity from the study in r²SCAN.", "The remaining notes are on the crystal's structure and ground state.", "Nd is calculated as trivalent, with its 4f electrons held in the core, so their moment and levels are left out. Its PAW file is pslibrary's, regenerated with an added f projector that was set by agreement with VASP."], "caution": "Some of these results are doubtful; see the notes after them.", "structure": {"cell": {"a": 5.586, "b": 5.517, "c": 17.196}, "sites": [["Nd", "4c", 0.0164, 0.25, 0.148], ["Nd", "4c", 0.483, 0.25, 0.8626], ["P", "8d", 0.1949, 0.5451, 0.9972], ["S", "4c", 0.0124, 0.25, 0.3175], ["S", "4c", 0.4844, 0.25, 0.6894]], "relaxed_in": "r²SCAN", "starting_structure": "a calculated one from the Materials Project"}, "values": {"host_band_gap_eV": 0.78, "stable_charges": [1, 0], "transition_levels": [{"charges": "+1/0", "above_valence_band_eV": 0.76, "below_conduction_band_eV": 0.02, "kind": "shallow donor"}]}, "ground_state": {"method": "r²SCAN", "program": "our DFT code", "energy_above_hull_meV_per_atom": 0, "magnetic_order_without_4f_moments": "none"}, "notes_on_the_results": {"notes": ["As the Fermi level rises through the gap, the defect's charge goes from +1 to 0. (+1/0) is shallow: no deeper state of its electron was found, and a hydrogen-like model with a calculated band mass of 0.32 free-electron masses binds it by roughly 0.016 eV. No negative state was found to be stable in the gap.", "Counting from the valence-band top, the study from r²SCAN's energies, in HSE06's gap of 0.8 eV, has (+1/0) shallow, about 0.016 eV from the conduction-band bottom by a hydrogen-like model.", "At a charge of +1, it has 5 Nd at 2.92 to 3.13 Å and 4 S at 3.45 to 3.49 Å, where S had 5 Nd at 2.85 to 2.98 Å and 4 S at 3.49 to 3.53 Å.", "In DD-RSH-CAM some of the charge is in a band at a charge of 0, so that state is left out.", "At a charge of −1 the extra electrons spread widely from each of the search's usual starting structures that settled in PBEsol, whose conduction band lies too low. So four distorted starting structures were relaxed again at a k-point where that band lies 0.51 eV higher. None gave a settled structure with those electrons localised in the gap. A DX centre isn't ruled out.", "These further numbers aren't settled. A state at a charge of 0 isn't counted, since some of the charge is in a band. If it is counted, then by DD-RSH-CAM's own states, at +1 and 0, (+1/0) lies 0.13 eV inside the conduction band. The energy of so spread an electron depends on the cell. At its one k-point, the perfect crystal's lowest empty level lies 0.42 eV above the conduction-band bottom, and the electron gains up to 0.14 eV by exchange with itself.", "The remaining notes are on the crystal's structure and ground state.", "Learned potentials relaxed some other structures of this formula and put them higher, and DFT didn't calculate them, so one may still be lower.", "In r²SCAN, a gap as narrow as this crystal's is often half the real one, or less."]}, "run_times": {"this_property": ["Our DFT code, r²SCAN DFPT permittivity and Born charges with their ground state (24 atoms, 50 k-points, 6×6×6 k-mesh for the field's response in a reduced basis): 6.4 min on 16 vCPUs (AMD EPYC).", "Our DFT code, RPA@r²SCAN dielectric matrix at one q-point with its ground state (24 atoms, 2 k-points, 2,210 empty bands, 100 eV screening cutoff): 2.5 min on 16 vCPUs (Intel Xeon).", "Our DFT code, DD-RSH-CAM single point (24 atoms, 36 k-points): 7.2 min on 32 vCPUs (Intel Xeon).", "Our DFT code, DD-RSH-CAM's screened stand-in single point with band energies (24 atoms, 36 k-points, bands at 5 k-points): 5.8 min on 32 vCPUs (AMD EPYC).", "Our DFT code, r²SCAN single point (24 atoms, 18 k-points): 12 s on 4 vCPUs (AMD EPYC).", "Our DFT code, HSE06 single point with band energies (24 atoms, 36 k-points, bands at 5 k-points): 7.1 min on 32 vCPUs (AMD EPYC).", "Our DFT code, r²SCAN single point with band energies (24 atoms, 36 k-points, bands at 4 k-points): 25 s on 4 vCPUs (AMD EPYC).", "Our DFT code, r²SCAN DFPT Γ-point phonons, permittivity and Born charges with their ground state (24 atoms, 50 k-points, 6×6×6 k-mesh for the field's response in a reduced basis): 22 min on 16 vCPUs (AMD EPYC).", "pydefect, finite-size charge corrections, 19 runs: 2 to 4 s each on 4 vCPUs (AMD EPYC), summing to 45 s.", "Its runs, timed or not, include those on the perfect crystal, and the semilocal search for the defect's structures."]}}